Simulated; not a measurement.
{"formula": "TiP2S6", "space_group": "R3", "property": "Raman spectrum", "method": {"name": "harmonic modes at Γ, from force constants by displacements in r²SCAN+rVV10, and Born charges and Raman tensors by perturbation theory in r²SCAN, with Placzek's formula for a powder's areas at 532 nm and 300 K, off resonance", "program": "The DFT code, with our own scripts for the modes, their symmetries and their areas", "known_error": "In our tests on 40 insulators, half of 110 measured Raman lines were met within 1.4%, and nine in ten within 7%; the line of largest area was the one that is measured strongest in 8 of 10 crystals (whose spectra we took from memory), and no efficiency was set against a measured one."}, "notes": ["Strongest means of largest area. Widths aren't calculated, and a narrow line may stand taller.", "Only a few kinds of bond are examined in naming a mode's motion, so it may also stretch others.", "Stability away from Γ wasn't calculated.", "The remaining notes are on the crystal's structure and ground state.", "The gap in r²SCAN+rVV10 is typically 20 to 30% too narrow, by our tests."], "caution": "Some of these results are doubtful; see the notes after them.", "structure": {"cell": {"a": 6.004, "c": 19.084}, "sites": [["Ti", "3a", 0, 0, 0], ["P", "3a", 0, 0, 0.2764], ["P", "3a", 0, 0, 0.3897], ["S", "9b", 0.0105, 0.3701, 0.7501], ["S", "9b", 0.0117, 0.6396, 0.5829]], "relaxed_in": "r²SCAN+rVV10", "starting_structure": "a calculated one from the Alexandria database"}, "values": {"lines_allowed_by_symmetry": 16, "strongest_line_cm-1": 282, "strongest_line_percent_of_area": 32, "strongest_line_efficiency_1e-9_per_cm_per_sr": 3200, "total_efficiency_1e-9_per_cm_per_sr": 10000, "lines": [{"frequency_cm-1": 115, "symmetry": "E", "area_percent_of_strongest": 1, "kinetic_energy_and_motion": "S 93%"}, {"frequency_cm-1": 133, "symmetry": "A", "area_percent_of_strongest": "<1", "kinetic_energy_and_motion": "S 88%; turns P₂S₆ groups"}, {"frequency_cm-1": 146, "symmetry": "A", "area_percent_of_strongest": 24, "kinetic_energy_and_motion": "S 100%; bends P₂S₆ groups"}, {"frequency_cm-1": 172, "symmetry": "E", "area_percent_of_strongest": 5, "kinetic_energy_and_motion": "S 89%; bends P₂S₆ groups"}, {"frequency_cm-1": 190, "symmetry": "A", "area_percent_of_strongest": 1, "kinetic_energy_and_motion": "P 49%, Ti 32%, S 19%; bends P₂S₆ groups"}, {"frequency_cm-1": 198, "symmetry": "E", "area_percent_of_strongest": 48, "kinetic_energy_and_motion": "S 77%; bends P₂S₆ groups"}, {"frequency_cm-1": 230, "symmetry": "E", "area_percent_of_strongest": 7, "kinetic_energy_and_motion": "S 48%, Ti 27%, P 25%; bends P₂S₆ groups"}, {"frequency_cm-1": 269, "symmetry": "E", "area_percent_of_strongest": 5, "kinetic_energy_and_motion": "S 92%; bends P₂S₆ groups"}, {"frequency_cm-1": 282, "symmetry": "A", "area_percent_of_strongest": 100, "kinetic_energy_and_motion": "S 96%; bends P₂S₆ groups"}, {"frequency_cm-1": 294, "symmetry": "E", "area_percent_of_strongest": 77, "kinetic_energy_and_motion": "S 59%, Ti 38%; stretches Ti–S"}, {"frequency_cm-1": 377, "symmetry": "A", "area_percent_of_strongest": 1, "kinetic_energy_and_motion": "S 63%, Ti 34%; stretches Ti–S"}, {"frequency_cm-1": 394, "symmetry": "A", "area_percent_of_strongest": 25, "kinetic_energy_and_motion": "S 90%"}, {"frequency_cm-1": 441, "symmetry": "A", "area_percent_of_strongest": "<1", "kinetic_energy_and_motion": "S 66%, P 27%; stretches P–S symmetrically"}, {"frequency_cm-1": 553, "symmetry": "E", "area_percent_of_strongest": 5, "kinetic_energy_and_motion": "P 61%, S 38%; stretches P–S antisymmetrically"}, {"frequency_cm-1": 564, "symmetry": "E", "area_percent_of_strongest": 12, "kinetic_energy_and_motion": "P 60%, S 40%; stretches P–S antisymmetrically"}, {"frequency_cm-1": 583, "symmetry": "A", "area_percent_of_strongest": 4, "kinetic_energy_and_motion": "P 87%"}], "optical_modes_by_where_symmetry_allows_them": {"Raman and infrared": "8A + 8E"}, "mean_electronic_permittivity": 7.48}, "ground_state": {"method": "r²SCAN+rVV10", "program": "dft", "energy_above_hull_meV_per_atom": 0, "magnetic_order": "none"}, "notes_on_the_results": {"notes": ["The line at 294 cm⁻¹ is 77% as strong as the strongest, so the calculation's error could make them change places.", "In the vibration at 282 cm⁻¹, with the largest move of an atom taken as 0.1 Å, the first-order changes of length include +0.01 to +0.02 Å for P–S (2.03 Å long), +0.07 Å for P–P (2.16 Å long) and +0.08 to +0.09 Å for Ti–S (2.45 Å long).", "For the three strongest lines, the sites with at least 15% of the kinetic energy are: S1 (49%) and S2 (48%) in the A line at 282 cm⁻¹; Ti (38%), S2 (31%) and S1 (28%) in the E line at 294 cm⁻¹; S1 (39%) and S2 (38%) in the E line at 198 cm⁻¹. An element's sites are numbered in the structure's order.", "With a least direct gap of only 1.52 eV in r²SCAN+rVV10, the Raman strengths are rough, and in our test a gap of 1.2 eV gave ZnO the wrong strongest line. They grow fast as a gap narrows, so any error in the gap shows in them, and a laser of 2.33 eV that is near the real gap, or above it, gives other strengths, by resonance.", "Polar modes are given at their transverse frequencies, with only the Raman area that is scattered within about 15 cm⁻¹ of those. Their longitudinal and oblique waves scatter at other frequencies, up to 599 cm⁻¹, and are left out of the lines, the total and the shares."]}, "run_times": {"this_property": ["r²SCAN+rVV10 finite-difference Γ-point phonons with their ground state (9 atoms, 81 k-points): 98 s on 16 vCPUs (Intel Xeon).", "r²SCAN DFPT permittivity and Born charges with their ground state (9 atoms, 81 k-points, further k-points of its own for the field's response): 23 s on 16 vCPUs (Intel Xeon).", "r²SCAN DFPT Raman tensors and χ⁽²⁾ with their ground state (9 atoms, 4×4×4 k-mesh, further k-points of its own for the field's response): 1.8 min on 16 vCPUs (Intel Xeon).", "Together these used 60 vCPU-minutes."]}}